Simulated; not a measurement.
{"formula": "La2YNi9", "space_group": "R-3m", "property": "magnetic ground state among collinear orders", "method": {"name": "r²SCAN", "program": "dft", "known_error": "On metals of V to Ni other than oxides and halides in our tests, it told rightly whether a magnet has a net moment or is an antiferromagnet in 82 of 96, made strong magnets' net moments 14% too large on average, and gave moments to 13 of 22 that have no magnetic order. Its competing phases and elements may have used any of our builds. Put on one zero, their energies agreed within 0.13 meV per atom in nine of ten, but about one magnetic run in fifty ended in another state."}, "notes": ["The moments are spins alone, and a site's is that within a sphere whose radius is about 0.4 of its atom's shortest bond.", "A label such as Ni2 counts that element's sites, in the structure's order.", "Plain r²SCAN's moments in the antiferromagnetic metals that we tested were about right where the measured ones are large, but 1 to 2 μB too high where those are about 2 μB or less. Plain r²SCAN also gives moments, small or large, to many metals that have no magnetic order."], "caution": "Some of these results are doubtful; see the notes after them.", "structure": {"cell": {"a": 4.956, "c": 24.925}, "sites": [["La", "6c", 0, 0, 0.1373], ["Y", "3a", 0, 0, 0], ["Ni", "3b", 0, 0, 0.5], ["Ni", "6c", 0, 0, 0.3328], ["Ni", "18h", 0.1661, 0.8339, 0.4114]], "relaxed_in": "r²SCAN", "starting_structure": "a calculated one from the Open Quantum Materials Database"}, "values": {"magnetic_order": "antiferromagnetic", "kind_of_order_is_decided_in_this_method": false, "net_moment_μB_per_formula_unit": 0.0, "site_moments_μB": {"Y": [0.05, -0.05], "Ni2": [0.35, -0.35], "Ni3": [0.23, -0.23]}, "list_of_orders": [{"order": "the ground state's order (spins opposed in none of the Ni3–Ni3 pairs at 4.61 Å and all at 4.64 Å)", "energy_meV_per_magnetic_atom": -0.7}, {"order": "parallel spins", "energy_meV_per_magnetic_atom": 0}, {"order": "no moments", "energy_meV_per_magnetic_atom": 6.5}]}, "ground_state": {"method": "r²SCAN", "program": "dft", "energy_above_hull_meV_per_atom": 10}, "notes_on_the_results": {"notes": ["By their coarse meshes of k-points, the list's energies can be several meV off.", "The magnetic order is undecided, since the lowest states are too close to rank with confidence. One of them has a net moment of 1.4 μB per formula unit, and the values are for another. Spins are parallel out to 4.61 Å, and opposed in all of the Ni3–Ni3 pairs at 4.64 Å and in none of the Ni2–Ni2 pairs at 4.96 Å. The spins form (001) layers 1.9 to 4.4 Å apart, three up and three down. DFT often gives a metal weak moments that the real one lacks, so this one's may not be real.", "This is the lowest state found from 32 collinear starts. The list's distances and energies, per magnetic atom, are from rougher runs with fewer k-points, on the structure relaxed from parallel spins. With the full k-points, and relaxed only where that promised a gain, this state lies 0.5 meV per magnetic atom below parallel spins. Relaxing this order promised next to no gain, so its structure is the one to which the parallel start relaxed. The atoms that count as magnetic here are 8/9 of the Ni."]}}